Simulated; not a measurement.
{"formula": "Sb2S3", "space_group": "Pnma", "property": "an insulator's gap by self-consistent GW, the same whatever the starting functional", "method": {"name": "QSGW, starting from the crystal as relaxed in r²SCAN+rVV10", "program": "VASP 6.6.1; our DFT code", "as_run": ["QSGW, by VASP on top of our DFT code's G₀W₀, on the structure that r²SCAN+rVV10 relaxed in our DFT code, without spin–orbit coupling or phonons. Starting from HSE06, the levels and orbitals are iterated in both G and the screening."], "by_quantity": ["band gap, least direct gap: QSGW"], "in_general": "Quasiparticle self-consistent GW iterates the levels and orbitals until they reproduce themselves, so it doesn't depend on the starting functional. Its screening lacks the attraction between electrons and holes and is too weak, so its gaps were 0.55 eV wider than measured ones on average over 154 crystals (Großmann and colleagues, 2025). Spin–orbit coupling and phonons, which both narrow gaps, are left out. Our DFT code calculates the first step and VASP the further cycles. Our own scripts extrapolate the first step in plane waves and k-points, add the cycles' change, corrected for their coarse mesh, and interpolate onto denser bands."}, "notes": ["QSGW, by VASP on top of our DFT code's G₀W₀, on the structure that r²SCAN+rVV10 relaxed in our DFT code, without spin–orbit coupling or phonons. Starting from HSE06, the levels and orbitals are iterated in both G and the screening.", "Spin–orbit coupling on Sb can narrow the gap by tenths of an eV or more where its p or d states form a band edge, above all a degenerate one."], "values": {"band_gap_by_QSGW_in_eV": 2.1, "least_direct_gap_by_QSGW_in_eV": 2.23}, "structure": {"cell": {"a": 11.479, "b": 3.842, "c": 11.214}, "sites": [["Sb", "4c", 0.0289, 0.25, 0.1732], ["Sb", "4c", 0.3526, 0.25, 0.965], ["S", "4c", 0.0496, 0.25, 0.6223], ["S", "4c", 0.2046, 0.25, 0.3091], ["S", "4c", 0.376, 0.25, 0.5608]], "relaxed_in": "r²SCAN+rVV10", "starting_structure": "a measured one from the Crystallography Open Database"}, "notes_on_the_results": {"notes": ["Band gap by QSGW: 2.10 eV, indirect, from Γ to the zone-boundary point k = (0, 0, 0.5). At their nearest, the two edges' k-points lie 0.28 Å⁻¹ apart. The least direct gap is 2.23 eV, at Γ. Here k is in the reciprocal axes of the conventional cell.", "Between the two edge states HSE06 gives a gap of 1.82 eV, one step of GW from it gives 2.05 and QSGW gives 2.10."], "on_the_method": {"caveats": ["The numerical error is about ±0.12 eV, its largest part from the first step's extrapolations."], "uncertainty_of_the_calculation": {"band gap": "0.12 eV"}}}, "run_times": {"this_calculation": ["Our DFT code, G₀W₀@HSE06 quasiparticle energies with their ground state, 2 runs (20 atoms, 1,219 bands, 100 eV screening cutoff): 15 min (4 k-points) and 2.2 h (12 k-points) on 16 vCPUs (AMD EPYC).", "Our DFT code, G₀W₀@r²SCAN quasiparticle energies with their ground state, 2 runs (20 atoms, 2 k-points): 2.9 min (1,219 bands, 100 eV screening cutoff) and 19 min (1,328 bands, 105 eV screening cutoff) on 4 vCPUs (Intel Xeon).", "Our DFT code, G₀W₀@r²SCAN quasiparticle energies with their ground state (20 atoms, 2 k-points, 2,500 bands, 165 eV screening cutoff): 6.3 min on 16 vCPUs (Intel Xeon).", "Our DFT code, G₀W₀@r²SCAN quasiparticle energies with their ground state (20 atoms, 2 k-points, 4,828 bands, 260 eV screening cutoff): 16 min on 60 vCPUs (AMD EPYC).", "Our DFT code, r²SCAN+rVV10 single point with band energies, 2 runs (20 atoms, 20 k-points): 16 s (bands at 1 k-point) and 17 s (bands at 4 k-points) on 4 vCPUs (Intel Xeon)."]}}